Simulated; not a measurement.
{"formula": "YFePd6", "space_group": "P4/mmm", "property": "magnetocrystalline anisotropy and orbital moments", "method": {"name": "r²SCAN with spin–orbit coupling, in the projected form, by second variation, summed by tetrahedra", "program": "dft", "known_error": "On 20 ferromagnetic metals in our tests, given their measured structures and orders, it had the measured easy direction for 16 and the anisotropy constant within a factor of two for 10, but another order can reverse its sign. r²SCAN has no unique form for spins that can tilt. On 60 random magnets with small cells, in the DFT code but with smearing, older PAW data and coarser k-meshes, the spin–orbit part in its multicollinear form, which we trust less, differed from the projected form's by a median of 21%, and had the other sign for 6. In the projected form, second variation came within 10% of self-consistent runs for 56 of the 58 of those that had both."}, "notes": ["The anisotropy is for 0 K, and includes the dipolar energy. We haven't tested the orbital moments against measurements.", "An element's sites are numbered as they come in the structure.", "The remaining notes are on the crystal's structure and ground state.", "r²SCAN puts the magnetic metals Cr, Fe and Co too low in energy beside many of their compounds, so one that has been made can seem unstable, most of all where that element is among its competing phases.", "r²SCAN can give a metal moments that are too large, or that the real one lacks, and can choose the wrong order."], "structure": {"cell": {"a": 4.002, "c": 7.897}, "sites": [["Y", "1a", 0, 0, 0], ["Fe", "1b", 0, 0, 0.5], ["Pd", "1c", 0.5, 0.5, 0], ["Pd", "1d", 0.5, 0.5, 0.5], ["Pd", "4i", 0, 0.5, 0.2687]], "relaxed_in": "r²SCAN", "starting_structure": "a calculated one from the Alexandria database"}, "values": {"anisotropy_constant_MJ_per_m3": -0.35, "anisotropy_energy_meV_per_magnetic_atom": -0.28, "easy_plane_at_right_angles_to": "c", "direction_is_clear_of_the_k_point_error": true, "field_that_turns_it_out_of_the_plane_T": 2.2, "spin_magnetisation_T": 0.4, "orbital_moments_μB": {"spins along c": {"Y": 0.003, "Fe": 0.062, "Pd1": 0.005, "Pd2": 0.024, "Pd3": 0.022}, "spins along a": {"Y": 0.0, "Fe": 0.06, "Pd1": 0.006, "Pd2": 0.023, "Pd3": 0.02}}}, "ground_state": {"method": "r²SCAN", "program": "dft", "energy_above_hull_meV_per_atom": 31, "magnetic_order": "ferromagnetic"}, "notes_on_the_results": {"notes": ["Spin–orbit coupling is added to the collinear state by second variation. In r²SCAN the spin moments within atomic spheres are Fe 3.61, Pd1 0.05, Pd2 0.23, Pd3 0.19 μB.", "The spins lie in the plane at right angles to c. Along c they cost 0.275 meV per magnetic atom more, so K = −0.349 MJ/m³, to within about 0.021 from the k-points and how they are summed.", "In meV per magnetic atom, the energy along a less that along c is made of −0.244 from spin–orbit coupling in second variation with smearing, +0.015 from removing the smearing and −0.046 from the dipolar fields between the atoms (without a sample's shape). Half the change in each element's spin–orbit energy is Y −0.009, Fe +0.020, Pd −0.222. That splits what two elements cause together equally between them, and would add up to the first part if second order were exact.", "Orbital moments are means over a site's atoms, projected on orthogonalised (Löwdin) atomic orbitals, in second variation, and positive where parallel to the atom's spin.", "As a magnet it has no easy axis, and so no magnetic hardness.", "The dipolar part is summed over the spin density of the run without spin–orbit coupling. It leaves out each atom's field on itself, taking an atom to be all the points that lie nearest to it.", "In its projected form, r²SCAN sees the spin density only along the direction that is being tested, so a tilt of the spins away from that direction has no exchange field.", "The finest k-mesh has 3,240 points. The directions' energies are summed on it by tetrahedra, which have no smearing but converge more slowly with the k-mesh. The density, the spin and orbital moments and the elements' shares have a Gaussian smearing of 0.1 eV. The PAW data and the cutoff, of 561 eV, are the defaults of the DFT code."]}, "run_times": {"this_property": ["r²SCAN single point (8 atoms, 405 k-points, spin-polarised): 42 s on 4 vCPUs (Intel Xeon).", "NumPy and SciPy, dipolar sum over the spin density: 6 s on 4 vCPUs (Intel Xeon).", "r²SCAN single point with force-theorem magnetic anisotropy, continued from the converged state (8 atoms, 405 k-points, 3,240-point k-mesh for the non-self-consistent bands, spin-polarised): 5.7 min on 4 vCPUs (Intel Xeon).", "Together these used 26 vCPU-minutes."]}}